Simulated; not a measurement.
{"formula": "Pr3Si2S8Cl", "space_group": "C2/c", "property": "orbital make-up of the electronic states", "method": {"name": "r²SCAN, with Löwdin's projections of the states", "program": "our DFT code", "known_error": "In our tests on 61 crystals, our DFT code and VASP agreed within 0.05 eV on a centre and 1 point on a share nine times in ten, but another choice of orbitals often changes a share by 10 to 60% of itself, and typically moves a centre by 0.1 eV, or by 0.3 for an early metal's d and 0.7 for a metal's p."}, "notes": ["Our DFT code projects the states on free atoms' orbitals, made orthogonal by Löwdin's method, and our own script averages over energy, so counts and shares are approximate.", "A shell's centre is the mean energy of the middle 80% of its filled states, over all its element's atoms, and its marks are the means around their 10% and 90% points. Its count includes its share of the bonds, so a formally empty shell has one too.", "Energies are from the valence-band top, and states are counted down to −17 eV. A shell may have gaps between its marks, so its centre is a mean and needn't be a level. Weight in a distant band can pull a mark far out, and the centre too.", "The shares of the highest filled and the lowest empty state are means over any states that are degenerate with them. Those within 0.3 eV can differ, since a flatter band nearby can outweigh that state.", "The rest of the states lies in shells that aren't named, such as most elements' outer s, or in no orbital, as between the atoms. Most metals' empty p shells aren't projected on, so their neighbours' counts and shares take in part of that weight.", "The d shell of Pr is wide enough to take in part of the neighbours' states, so its weight in the filled states can be too high.", "The remaining notes are on the crystal's structure and ground state.", "Pr is calculated as trivalent, with its 4f electrons held in the core, so their moment and levels are left out. Its PAW file is pslibrary's, regenerated with an added f projector that was set by agreement with VASP.", "The gap in r²SCAN is usually too narrow, but the 4f levels that are left out, above all Pr's and Tb's, can really lie inside a wide gap, and make the real one narrower still."], "values": {"filled_shells": {"Pr 5d": {"electrons_per_atom": 1.7, "centre_eV": null, "lower_mark_eV": null, "upper_mark_eV": -0.6}, "Si 3p": {"electrons_per_atom": 2.2, "centre_eV": null, "lower_mark_eV": null, "upper_mark_eV": -2.6}, "S 3p": {"electrons_per_atom": 4.7, "centre_eV": -1.97, "lower_mark_eV": null, "upper_mark_eV": -0.4}, "Cl 3p": {"electrons_per_atom": 5.5, "centre_eV": -1.89, "lower_mark_eV": -2.8, "upper_mark_eV": -0.9}}, "shares_within_0.3_eV_of_the_valence_band_top_percent": {"S 3p": 89, "Pr 5d": 5, "Cl 3p": 2, "the rest": 3}, "shares_within_0.3_eV_of_the_conduction_band_bottom_percent": {"Pr 5d": 65, "S 3p": 8, "Si 3p": 4, "Cl 3p": 1, "the rest": 22}, "shares_of_the_highest_filled_state_percent": {"S 3p": 90, "Pr 5d": 5, "Cl 3p": 2, "the rest": 3}, "shares_of_the_lowest_empty_state_percent": {"Pr 5d": 67, "S 3p": 6, "Si 3p": 5, "Cl 3p": 1, "the rest": 21}}, "structure": {"cell": {"a": 15.709, "b": 7.717, "c": 11.068, "beta": 96.81}, "sites": [["Pr", "4e", 0, 0.1164, 0.25], ["Pr", "8f", 0.1937, 0.3788, 0.6867], ["Si", "8f", 0.1604, 0.0319, 0.031], ["S", "8f", 0.0657, 0.1554, 0.5536], ["S", "8f", 0.1465, 0.249, 0.1425], ["S", "8f", 0.1482, 0.0897, 0.843], ["S", "8f", 0.2158, 0.4267, 0.4155], ["Cl", "4e", 0, 0.4945, 0.25]], "relaxed_in": "r²SCAN", "starting_structure": "a measured one from the Crystallography Open Database"}, "ground_state": {"method": "r²SCAN", "program": "our DFT code", "energy_above_hull_meV_per_atom": 0, "magnetic_order_without_4f_moments": "none"}, "notes_on_the_results": {"notes": ["Part of Pr 5d lies far down, among the s bands, which pull its lower mark down to −10.9 eV, and can pull its centre too, which comes out at −2.92 eV, so neither is given as a value.", "Part of Si 3p lies far down, among the s bands, which pull its lower mark down to −12.1 eV, and can pull its centre too, which comes out at −6.59 eV, so neither is given as a value.", "Part of S 3p lies far down, among the s bands, which pull its lower mark down to −4.6 eV, so that isn't given as a value."]}, "run_times": {"this_property": ["Our DFT code, r²SCAN single point with density of states (28 atoms, 48 k-points, 320-point k-mesh for the density of states): 67 s on 16 vCPUs (AMD EPYC)."]}}